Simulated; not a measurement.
{"material": "IrO₂ on Si(001)", "family": "metallic compounds on silicon and germanium", "design": {"semiconductor": "Si", "face": "(001)", "contact": "IrO2"}, "name": "IrO₂ on Si(001)", "semiconductor": "Si", "semiconductor_face": "(001)", "contact": "IrO2", "contact_structure": "rutile type", "contact_space_group": "P4_2/mnm", "spin": "none, so any magnetic order is left out", "terminating_element": null, "segregated_element": null, "method": "Periodic cells of alternating semiconductor and contact, each with two interfaces and its own orientation of the contact, which takes the strain. The learned potential PET-MAD chose each cell's endings and arrangement. Our DFT code then relaxed all but the semiconductor's middle in r²SCAN (PAW, 480 eV). A barrier joins r²SCAN's Fermi level to the bulk's HSE06 band edges through the electrostatic potential in that middle, with spin–orbit coupling in the valence edge. It and the interface energy are means of the cell's two interfaces. The interface energy is against the bulk semiconductor and the strained contact, whose strain energy is the learned potential's, at the chemical potentials given, which are in the middle of any range that is left free, and against the pure element for any added atoms. That with no reservoir has each cell at the potentials that favour it least, of those that the two crystals allow. A relaxation has settled once its forces are under 0.12 eV/Å and the next step promises under 0.03 eV, or once they are under 0.35 eV/Å and two steps have gained under 0.03 eV.", "check_against_measurements": {"summary": "This method failed its comparison with measurements on such contacts. Against published barriers of 12 compound contacts on Si and Ge, half of them sputtered nitrides and most with one reading, it was 0.30 eV off (root mean square). The difference between two contacts was 0.36 eV off, which is worse than the 0.26 eV of predicting none, and had the right sign in only 7 of 18 pairs that differ by 0.2 eV or more. Three of the nitrides, including the worst miss, had an amorphous layer at the interface, which the calculation lacks, but it fails without them too. SiGe and interface energies are unchecked. So these values are this method's, and aren't known to be a real contact's.", "properties": {}}, "notes": ["every interface is clean and at 0 K; the search lets the outer 3 to 4 Å of each crystal mix, which for a reactive metal can take up most or all of the contact, as that may be only 11 Å thick", "the search is short and can miss the lowest arrangement, and the barriers have no image lowering or band bending", "the k-mesh is shifted to leave out the zone's centre, so states at a band's very edge aren't sampled; a negative barrier means that the Fermi level lies in the band, and its size is rough", "VASP supplied the band edges' small steps from the k-mesh to the true extrema, and the spin–orbit shift"], "caution": "Some of these results are doubtful; see the notes after them.", "electron_barrier_eV": 0.58, "hole_barrier_eV": 0.53, "hse06_band_gap_eV": 1.12, "interface_energy_J_per_m2": -4.37, "interface_energy_with_no_reservoir_J_per_m2": -3.48, "values_are": "means over the cells", "cells_without_a_result": 0, "barrier_standard_error_eV": 0.1, "barrier_standard_error_is": "from these cells' scatter", "chemical_potentials_against_the_elements_eV": {"Si": 0.0, "Ir": -1.42, "O": -0.71}, "cells": [{"contact_face": "(111)", "contact_strains_percent": [5.1, -0.9], "area_angstrom2": 88.8, "formula": "Ir26O68Si113", "electron_barrier_eV": 0.5, "hole_barrier_eV": 0.62, "interface_energy_J_per_m2": -4.31, "rough_electron_barriers_at_the_semiconductors_upper_and_lower_faces_from_the_field_in_its_middle_eV": [0.38, 0.62], "k_mesh": [6, 2, 1], "largest_force_eV_per_angstrom": 0.107, "relaxation_settled": true, "thickest_mixed_layer_angstrom": 4.5, "contact_atoms": 94, "contact_atoms_over_3.6_angstrom_from_the_semiconductors": 27, "structure_from_the_learned_potential": {"lattice_angstrom": [[3.846, 3.846, 0.0], [-11.539, 11.539, 0.0], [-6.777, 2.969, 36.864]], "species": ["O", "O", "O", "O", "Ir", "O", "O", "Ir", "O", "Ir", "O", "O", "O", "Si", "O", "O", "Ir", "Ir", "O", "O", "O", "O", "Si", "Si", "O", "O", "Si", "O", "Si", "O", "Si", "O", "O", "Si", "Si", "Si", "Si", "Si", "Si", "Si", "Si", "Si", "Si", "Si", "Si", "Si", "Si", "Si", "Si", "Si", "Si", "Si", "Si", "Si", "Si", "Si", "Si", "Si", "Si", "Si", "Si", "Si", "Si", "Si", "Si", "Si", "Si", "Si", "Si", "Si", "Si", "Si", "Si", "Si", "Si", "Si", "Si", "Si", "Si", "Si", "Si", "Si", "Si", "Si", "Si", "Si", "Si", "Si", "Si", "Si", "Si", "Si", "Si", "Si", "Si", "Si", "Si", "Si", "Si", "Si", "Si", "Si", "Si", "Si", "Si", "Si", "Si", "Si", "Si", "Si", "Si", "Si", "Si", "Si", "Si", "Si", "Si", "Si", "Si", "Si", "Si", "Si", "Si", "Si", "Si", "Si", "Si", "Si", "Si", "Si", "O", "Si", "Si", "Si", "Ir", "Si", "Si", "O", "Si", "O", "O", "O", "O", "O", "O", "O", "O", "Si", "O", "Si", "O", "Si", "Ir", "O", "Ir", "O", "Si", "O", "O", "O", "O", "O", "O", "Ir", "Ir", "O", "Ir", "O", "Ir", "Ir", "Ir", "O", "O", "O", "O", "O", "O", "Ir", "Ir", "Ir", "O", "O", "O", "O", "O", "O", "Ir", "Ir", "Ir", "O", "O", "O", "O", "O", "O", "Ir", "Ir", "Ir", "O", "O", "O", "O", "O", "O", "Ir", "Ir", "Ir"], "cartesian_positions_angstrom": [[-0.179, 6.828, -14.798], [-6.274, 8.209, -14.792], [-9.132, 13.454, -14.754], [1.549, 4.531, -14.676], [-0.455, 4.894, -14.561], [-7.301, 11.045, -14.595], [-4.825, 10.64, -14.531], [-2.921, 10.164, -14.444], [-4.887, 5.847, -14.372], [-9.212, 11.336, -14.448], [-2.41, 5.271, -14.345], [-5.871, 13.353, -14.383], [-0.195, 2.839, -14.207], [1.469, 3.029, -14.015], [0.35, 0.305, -13.918], [-3.42, 7.959, -13.834], [-6.259, 9.676, -13.583], [-3.821, 4.262, -13.372], [-7.878, 8.821, -12.871], [-0.317, 4.824, -12.543], [-8.869, 11.582, -12.514], [2.102, 3.274, -12.525], [-3.156, 7.237, -12.381], [3.587, 3.992, -12.379], [-1.539, 7.274, -12.173], [-6.119, 11.269, -12.042], [-0.073, 6.303, -12.008], [-3.62, 5.689, -11.823], [-4.57, 11.848, -11.66], [-3.688, 10.478, -11.481], [-7.708, 11.435, -11.423], [-7.244, 14.594, -11.25], [-3.876, 8.008, -11.134], [-0.064, 1.874, -10.54], [-3.805, 9.387, -10.256], [-7.641, 13.39, -10.174], [-3.7, 5.201, -10.121], [-7.907, 9.57, -10.016], [0.141, 6.619, -9.811], [1.817, 1.941, -9.05], [-5.706, 5.704, -8.904], [-5.798, 9.549, -8.902], [-1.74, 1.994, -8.889], [-1.846, 5.836, -8.797], [-5.888, 13.465, -8.633], [1.898, 3.849, -7.59], [-5.756, 7.646, -7.532], [-1.788, 3.883, -7.462], [-9.67, 11.634, -7.477], [-5.793, 11.46, -7.452], [-1.945, 7.721, -7.429], [-7.683, 7.673, -6.138], [-7.728, 11.537, -6.118], [-3.798, 3.845, -6.143], [-3.872, 7.695, -6.105], [-11.59, 11.549, -6.145], [0.074, 3.861, -6.095], [-7.693, 9.616, -4.76], [-7.693, 13.462, -4.76], [-3.846, 5.77, -4.76], [-3.846, 9.616, -4.76], [0.0, 1.923, -4.76], [0.0, 5.77, -4.76], [-5.77, 5.77, -3.4], [-5.77, 9.616, -3.4], [-1.923, 1.923, -3.4], [-1.923, 5.77, -3.4], [-9.616, 9.616, -3.4], [-9.616, 13.462, -3.4], [-5.77, 7.693, -2.04], [-5.77, 11.539, -2.04], [-1.923, 3.846, -2.04], [-1.923, 7.693, -2.04], [-9.616, 11.539, -2.04], [1.923, 3.846, -2.04], [-3.846, 3.846, -0.68], [-3.846, 7.693, -0.68], [-11.539, 11.539, -0.68], [0.0, 3.846, -0.68], [-7.693, 7.693, -0.68], [-7.693, 11.539, -0.68], [-3.846, 5.77, 0.68], [-3.846, 9.616, 0.68], [0.0, 1.923, 0.68], [0.0, 5.77, 0.68], [-7.693, 9.616, 0.68], [-7.693, 13.462, 0.68], [-1.923, 1.923, 2.04], [-1.923, 5.77, 2.04], [-9.616, 9.616, 2.04], [-9.616, 13.462, 2.04], [-5.77, 5.77, 2.04], [-5.77, 9.616, 2.04], [-1.923, 3.846, 3.4], [-1.923, 7.693, 3.4], [-9.616, 11.539, 3.4], [1.923, 3.846, 3.4], [-5.77, 7.693, 3.4], [-5.77, 11.539, 3.4], [-11.539, 11.539, 4.76], [0.0, 3.846, 4.76], [-7.693, 7.693, 4.76], [-7.693, 11.539, 4.76], [-3.846, 3.846, 4.76], [-3.846, 7.693, 4.76], [-0.014, 1.943, 6.134], [-0.025, 5.759, 6.123], [-7.742, 9.6, 6.109], [-7.696, 13.465, 6.079], [-3.776, 5.764, 6.17], [-3.844, 9.621, 6.136], [1.954, 2.009, 7.44], [-5.825, 13.476, 7.472], [-5.825, 9.564, 7.443], [-5.732, 5.76, 7.482], [1.878, 5.724, 7.472], [-1.845, 5.734, 7.624], [-9.693, 11.629, 8.748], [-5.911, 11.494, 8.772], [2.05, 3.858, 8.915], [-5.693, 7.673, 8.861], [-1.813, 7.77, 8.947], [-1.812, 3.685, 8.919], [-3.916, 11.364, 9.963], [-7.882, 11.676, 10.164], [0.122, 0.583, 10.247], [0.208, 3.357, 10.277], [-3.706, 4.088, 10.34], [-3.757, 7.748, 10.318], [-8.43, 9.533, 10.779], [-0.272, 4.758, 10.971], [-4.177, 9.678, 11.538], [-0.3, 6.17, 11.71], [-3.384, 6.001, 11.841], [0.57, 1.879, 12.066], [-6.426, 9.457, 11.948], [-8.839, 12.476, 12.322], [-1.822, 6.258, 12.326], [-9.714, 9.626, 12.723], [-7.432, 13.02, 13.199], [0.944, 6.099, 12.752], [-6.908, 10.535, 13.005], [-6.24, 8.078, 12.845], [-9.463, 11.149, 13.312], [-4.231, 6.043, 13.251], [-3.802, 9.882, 13.246], [-4.996, 12.313, 13.63], [-7.431, 7.587, 13.783], [-0.8, 1.246, 13.917], [1.393, 4.959, 13.813], [0.814, 3.459, 13.691], [-4.215, 5.907, 14.877], [-6.528, 11.346, 14.717], [-4.005, 7.313, 15.687], [-1.172, 5.662, 15.267], [-9.942, 12.736, 15.462], [-0.111, 1.312, 15.468], [-7.09, 7.495, 15.355], [-3.034, 4.891, 15.395], [0.874, 5.5, 15.266], [-5.58, 9.803, 15.568], [-5.488, 5.032, 15.458], [-7.911, 10.349, 15.715], [-3.655, 9.35, 15.551], [-9.83, 10.726, 15.799], [3.554, 3.528, 15.823], [0.006, 3.62, 15.96], [-6.26, 12.614, 16.118], [2.101, 2.594, 16.896], [-6.892, 8.984, 16.813], [-0.505, 7.56, 16.686], [-0.741, 3.976, 17.674], [-9.912, 10.454, 17.763], [-3.551, 9.122, 17.51], [0.679, 6.403, 17.83], [-8.296, 12.708, 18.025], [-5.816, 7.582, 17.836], [-1.152, 2.101, 17.848], [-6.365, 12.32, 18.024], [-3.865, 7.163, 17.821], [0.792, 1.656, 18.038], [-8.272, 8.043, 17.924], [-1.852, 6.773, 17.879], [2.344, 3.999, 18.172], [-6.673, 10.34, 18.189], [-4.109, 5.192, 18.049], [-9.723, 11.841, 19.135], [-3.372, 10.525, 18.936], [-0.739, 5.489, 18.98], [-1.298, 1.858, 19.892], [-6.425, 12.033, 19.993], [-3.876, 6.935, 19.795], [0.326, 4.208, 20.125], [-8.724, 10.492, 20.233], [-2.282, 9.207, 20.045], [2.28, 3.743, 20.139], [-6.768, 10.046, 20.147], [-4.178, 4.976, 20.037], [-11.166, 10.981, 20.214], [-4.762, 9.608, 20.086], [-2.197, 4.558, 20.008], [1.964, 1.745, 20.446], [-7.153, 8.067, 20.315], [-0.717, 6.856, 20.391], [-6.368, 13.424, 21.369], [-3.67, 8.32, 21.192], [-1.113, 3.37, 21.2]]}, "structure_relaxed_in_r2scan": {"lattice_angstrom": [[3.846, 3.846, 0.0], [-11.539, 11.539, 0.0], [-6.758, 2.968, 36.853]], "species": ["O", "O", "O", "O", "Ir", "O", "O", "Ir", "O", "Ir", "O", "O", "O", "Si", "O", "O", "Ir", "Ir", "O", "O", "O", "O", "Si", "Si", "O", "O", "Si", "O", "Si", "O", "Si", "O", "O", "Si", "Si", "Si", "Si", "Si", "Si", "Si", "Si", "Si", "Si", "Si", "Si", "Si", "Si", "Si", "Si", "Si", "Si", "Si", "Si", "Si", "Si", "Si", "Si", "Si", "Si", "Si", "Si", "Si", "Si", "Si", "Si", "Si", "Si", "Si", "Si", "Si", "Si", "Si", "Si", "Si", "Si", "Si", "Si", "Si", "Si", "Si", "Si", "Si", "Si", "Si", "Si", "Si", "Si", "Si", "Si", "Si", "Si", "Si", "Si", "Si", "Si", "Si", "Si", "Si", "Si", "Si", "Si", "Si", "Si", "Si", "Si", "Si", "Si", "Si", "Si", "Si", "Si", "Si", "Si", "Si", "Si", "Si", "Si", "Si", "Si", "Si", "Si", "Si", "Si", "Si", "Si", "Si", "Si", "Si", "Si", "Si", "O", "Si", "Si", "Si", "Ir", "Si", "Si", "O", "Si", "O", "O", "O", "O", "O", "O", "O", "O", "Si", "O", "Si", "O", "Si", "Ir", "O", "Ir", "O", "Si", "O", "O", "O", "O", "O", "O", "Ir", "Ir", "O", "Ir", "O", "Ir", "Ir", "Ir", "O", "O", "O", "O", "O", "O", "Ir", "Ir", "Ir", "O", "O", "O", "O", "O", "O", "Ir", "Ir", "Ir", "O", "O", "O", "O", "O", "O", "Ir", "Ir", "Ir", "O", "O", "O", "O", "O", "O", "Ir", "Ir", "Ir"], "cartesian_positions_angstrom": [[-0.216, 6.796, -14.756], [-6.242, 8.183, -14.742], [-9.122, 13.44, -14.722], [1.54, 4.51, -14.655], [-0.458, 4.861, -14.519], [-7.313, 11.094, -14.557], [-4.836, 10.644, -14.502], [-2.938, 10.147, -14.421], [-4.892, 5.832, -14.357], [-9.224, 11.338, -14.427], [-2.419, 5.211, -14.317], [-5.86, 13.35, -14.336], [-0.185, 2.825, -14.178], [1.477, 3.012, -13.981], [0.353, 0.301, -13.886], [-3.411, 7.957, -13.786], [-6.294, 9.687, -13.583], [-3.849, 4.23, -13.336], [-7.892, 8.827, -12.859], [-0.309, 4.779, -12.517], [-8.858, 11.619, -12.483], [2.111, 3.281, -12.498], [-3.144, 7.232, -12.344], [3.622, 3.941, -12.336], [-1.521, 7.197, -12.176], [-6.134, 11.258, -12.031], [-0.032, 6.257, -11.99], [-3.653, 5.682, -11.816], [-4.579, 11.817, -11.669], [-3.678, 10.444, -11.532], [-7.719, 11.389, -11.382], [-7.187, 14.419, -11.348], [-3.797, 7.984, -11.06], [-0.076, 1.851, -10.517], [-3.798, 9.406, -10.253], [-7.628, 13.35, -10.159], [-3.73, 5.182, -10.119], [-7.913, 9.515, -10.004], [0.118, 6.595, -9.788], [1.828, 1.95, -9.057], [-5.715, 5.729, -8.897], [-5.8, 9.556, -8.911], [-1.758, 1.993, -8.874], [-1.865, 5.818, -8.798], [-5.882, 13.467, -8.618], [1.894, 3.846, -7.587], [-5.75, 7.663, -7.522], [-1.794, 3.875, -7.451], [-9.66, 11.642, -7.481], [-5.798, 11.458, -7.448], [-1.958, 7.718, -7.439], [-7.685, 7.674, -6.138], [-7.726, 11.536, -6.114], [-3.809, 3.842, -6.148], [-3.87, 7.699, -6.099], [-11.584, 11.554, -6.151], [0.069, 3.864, -6.09], [-7.693, 9.616, -4.76], [-7.693, 13.462, -4.76], [-3.846, 5.77, -4.76], [-3.846, 9.616, -4.76], [0.0, 1.923, -4.76], [0.0, 5.77, -4.76], [-5.77, 5.77, -3.4], [-5.77, 9.616, -3.4], [-1.923, 1.923, -3.4], [-1.923, 5.77, -3.4], [-9.616, 9.616, -3.4], [-9.616, 13.462, -3.4], [-5.77, 7.693, -2.04], [-5.77, 11.539, -2.04], [-1.923, 3.846, -2.04], [-1.923, 7.693, -2.04], [-9.616, 11.539, -2.04], [1.923, 3.846, -2.04], [-3.846, 3.846, -0.68], [-3.846, 7.693, -0.68], [-11.539, 11.539, -0.68], [0.0, 3.846, -0.68], [-7.693, 7.693, -0.68], [-7.693, 11.539, -0.68], [-3.846, 5.77, 0.68], [-3.846, 9.616, 0.68], [0.0, 1.923, 0.68], [0.0, 5.77, 0.68], [-7.693, 9.616, 0.68], [-7.693, 13.462, 0.68], [-1.923, 1.923, 2.04], [-1.923, 5.77, 2.04], [-9.616, 9.616, 2.04], [-9.616, 13.462, 2.04], [-5.77, 5.77, 2.04], [-5.77, 9.616, 2.04], [-1.923, 3.846, 3.4], [-1.923, 7.693, 3.4], [-9.616, 11.539, 3.4], [1.923, 3.846, 3.4], [-5.77, 7.693, 3.4], [-5.77, 11.539, 3.4], [-11.539, 11.539, 4.76], [0.0, 3.846, 4.76], [-7.693, 7.693, 4.76], [-7.693, 11.539, 4.76], [-3.846, 3.846, 4.76], [-3.846, 7.693, 4.76], [-0.026, 1.951, 6.119], [-0.029, 5.761, 6.122], [-7.744, 9.597, 6.091], [-7.711, 13.46, 6.072], [-3.776, 5.764, 6.171], [-3.841, 9.622, 6.138], [1.93, 2.024, 7.418], [-5.829, 13.459, 7.439], [-5.834, 9.554, 7.427], [-5.724, 5.752, 7.491], [1.88, 5.744, 7.463], [-1.845, 5.744, 7.628], [-9.708, 11.619, 8.673], [-5.894, 11.478, 8.739], [2.054, 3.879, 8.907], [-5.684, 7.674, 8.858], [-1.807, 7.768, 8.971], [-1.825, 3.709, 8.913], [-3.91, 11.343, 9.948], [-7.89, 11.64, 10.048], [0.142, 0.568, 10.216], [0.212, 3.423, 10.246], [-3.688, 4.108, 10.361], [-3.766, 7.778, 10.34], [-8.336, 9.518, 10.775], [-0.332, 4.776, 10.988], [-4.214, 9.708, 11.558], [-0.28, 6.184, 11.74], [-3.369, 6.035, 11.854], [0.57, 1.939, 12.006], [-6.438, 9.527, 12.041], [-8.816, 12.556, 12.106], [-1.812, 6.313, 12.338], [-9.7, 9.709, 12.634], [-7.474, 13.274, 12.855], [1.0, 6.066, 12.741], [-6.881, 10.659, 13.053], [-6.301, 8.158, 12.951], [-9.408, 11.266, 13.094], [-4.236, 6.048, 13.256], [-3.861, 9.949, 13.254], [-5.064, 12.429, 13.671], [-7.523, 7.645, 13.832], [-0.755, 1.236, 13.975], [1.454, 4.927, 13.81], [0.864, 3.435, 13.612], [-4.208, 5.898, 14.886], [-6.527, 11.385, 14.807], [-3.968, 7.297, 15.711], [-1.161, 5.631, 15.252], [-9.926, 12.678, 15.52], [-0.098, 1.3, 15.535], [-7.184, 7.488, 15.401], [-3.028, 4.873, 15.367], [0.886, 5.421, 15.262], [-5.579, 9.695, 15.523], [-5.489, 5.053, 15.482], [-7.892, 10.34, 15.787], [-3.662, 9.335, 15.591], [-9.824, 10.712, 15.916], [3.577, 3.497, 15.885], [0.008, 3.624, 16.001], [-6.239, 12.606, 16.228], [2.122, 2.57, 16.93], [-6.875, 8.965, 16.851], [-0.514, 7.532, 16.698], [-0.752, 3.968, 17.721], [-9.857, 10.431, 17.859], [-3.534, 9.102, 17.557], [0.679, 6.371, 17.849], [-8.263, 12.713, 18.105], [-5.813, 7.559, 17.854], [-1.131, 2.077, 17.891], [-6.343, 12.308, 18.102], [-3.857, 7.137, 17.847], [0.811, 1.638, 18.091], [-8.242, 8.036, 17.989], [-1.86, 6.736, 17.901], [2.351, 3.992, 18.205], [-6.624, 10.33, 18.237], [-4.103, 5.185, 18.078], [-9.699, 11.832, 19.19], [-3.355, 10.505, 18.979], [-0.732, 5.483, 19.01], [-1.302, 1.849, 19.918], [-6.414, 11.999, 20.045], [-3.876, 6.904, 19.822], [0.347, 4.205, 20.159], [-8.704, 10.467, 20.284], [-2.269, 9.171, 20.066], [2.302, 3.728, 20.162], [-6.763, 10.016, 20.189], [-4.174, 4.952, 20.058], [-11.144, 10.964, 20.261], [-4.742, 9.575, 20.119], [-2.191, 4.566, 20.05], [1.961, 1.74, 20.486], [-7.139, 8.042, 20.358], [-0.704, 6.854, 20.394], [-6.346, 13.407, 21.408], [-3.659, 8.296, 21.219], [-1.092, 3.378, 21.228]]}}, {"contact_face": "(001)", "contact_strains_percent": [-4.2, -4.2], "area_angstrom2": 74.0, "formula": "Ir27O62Si99", "electron_barrier_eV": 0.78, "hole_barrier_eV": 0.34, "interface_energy_J_per_m2": -4.88, "rough_electron_barriers_at_the_semiconductors_upper_and_lower_faces_from_the_field_in_its_middle_eV": [0.67, 0.89], "k_mesh": [4, 4, 1], "largest_force_eV_per_angstrom": 0.128, "relaxation_settled": true, "thickest_mixed_layer_angstrom": 4.8, "contact_atoms": 89, "contact_atoms_over_3.6_angstrom_from_the_semiconductors": 24, "structure_from_the_learned_potential": {"lattice_angstrom": [[3.846, 7.693, 0.0], [-7.693, 3.846, 0.0], [0.36, -3.616, 38.106]], "species": ["Ir", "Ir", "Ir", "Ir", "O", "O", "O", "O", "O", "O", "O", "O", "Si", "O", "O", "O", "O", "O", "Ir", "O", "O", "O", "Si", "Si", "Si", "O", "Ir", "O", "O", "O", "Si", "Si", "O", "Si", "O", "O", "Si", "Si", "Si", "Ir", "Ir", "Si", "Si", "Si", "Ir", "Si", "Si", "Si", "Si", "Si", "Si", "Si", "Si", "Si", "Si", "Si", "Si", "Si", "Si", "Si", "Si", "Si", "Si", "Si", "Si", "Si", "Si", "Si", "Si", "Si", "Si", "Si", "Si", "Si", "Si", "Si", "Si", "Si", "Si", "Si", "Si", "Si", "Si", "Si", "Si", "Si", "Si", "Si", "Si", "Si", "Si", "Si", "Si", "Si", "Si", "Si", "Si", "Si", "Si", "Si", "Si", "Si", "Si", "Si", "Si", "Si", "Si", "Si", "Si", "Si", "Si", "Si", "Si", "Si", "Si", "Si", "Si", "Si", "Si", "Si", "Si", "Si", "Si", "O", "Ir", "Si", "Ir", "Si", "O", "O", "Si", "Si", "O", "O", "O", "O", "Si", "Si", "Si", "Si", "Ir", "O", "Ir", "O", "O", "O", "O", "O", "Ir", "O", "O", "Ir", "O", "O", "O", "Ir", "O", "O", "Ir", "O", "O", "O", "Ir", "Ir", "Ir", "Ir", "Ir", "Ir", "O", "O", "O", "O", "O", "O", "O", "O", "O", "O", "O", "O", "Ir", "Ir", "Ir", "Ir", "O", "O", "O", "O"], "cartesian_positions_angstrom": [[-3.966, 4.186, -16.648], [1.717, 6.09, -16.518], [-0.117, 2.305, -16.544], [-2.161, 7.951, -16.505], [-2.243, 4.779, -16.63], [-6.076, 6.691, -16.628], [-0.023, 5.536, -16.599], [-3.909, 7.439, -16.57], [-5.774, 3.559, -16.558], [-0.308, 8.588, -16.497], [-4.138, 10.551, -16.496], [-1.987, 1.633, -16.469], [0.723, 8.961, -15.237], [-0.572, 3.469, -15.101], [-3.611, 2.967, -15.094], [1.355, 7.354, -14.948], [-4.36, 5.236, -14.972], [0.287, 1.289, -14.915], [-3.032, 10.981, -14.936], [-1.741, 6.824, -14.839], [-2.561, 9.035, -14.784], [1.926, 5.053, -14.744], [-4.087, 4.074, -13.904], [-2.398, 7.765, -13.715], [1.77, 6.248, -13.68], [0.175, 8.903, -13.693], [-0.706, 2.53, -13.431], [3.38, 6.9, -13.423], [-5.606, 3.648, -13.21], [-3.772, 7.27, -13.024], [-2.291, 3.907, -12.473], [-0.85, 0.489, -12.355], [-1.608, 8.113, -12.284], [0.007, 8.311, -12.193], [-1.726, 5.361, -11.936], [-5.824, 7.252, -11.641], [-6.057, 3.509, -11.528], [-4.22, 7.3, -11.463], [0.3, 3.105, -11.362], [1.418, 6.725, -11.28], [-2.318, 2.011, -11.069], [-0.442, 5.324, -10.835], [-3.784, 9.529, -10.458], [-4.165, 3.073, -10.281], [0.083, 1.053, -10.294], [-3.886, 5.478, -9.909], [1.932, 5.899, -9.023], [-1.822, 5.712, -8.859], [-1.984, 9.718, -8.827], [-5.918, 5.68, -8.801], [-1.666, 1.895, -8.818], [1.867, 3.903, -7.63], [-1.862, 7.7, -7.563], [1.922, 7.683, -7.478], [-1.868, 3.833, -7.461], [-5.83, 3.851, -7.361], [-0.001, 7.693, -6.123], [-3.824, 3.834, -6.116], [-3.858, 7.704, -6.22], [-7.746, 3.841, -6.061], [0.04, 3.86, -6.119], [0.0, 9.616, -4.76], [-3.846, 5.77, -4.76], [-3.846, 9.616, -4.76], [0.0, 1.923, -4.76], [0.0, 5.77, -4.76], [1.923, 5.77, -3.4], [-1.923, 1.923, -3.4], [-1.923, 5.77, -3.4], [-1.923, 9.616, -3.4], [-5.77, 5.77, -3.4], [1.923, 7.693, -2.04], [-1.923, 3.846, -2.04], [-1.923, 7.693, -2.04], [-5.77, 3.846, -2.04], [-5.77, 7.693, -2.04], [-3.846, 7.693, -0.68], [-7.693, 3.846, -0.68], [0.0, 3.846, -0.68], [0.0, 7.693, -0.68], [-3.846, 3.846, -0.68], [-3.846, 9.616, 0.68], [0.0, 1.923, 0.68], [0.0, 5.77, 0.68], [0.0, 9.616, 0.68], [-3.846, 5.77, 0.68], [-1.923, 5.77, 2.04], [-1.923, 9.616, 2.04], [-5.77, 5.77, 2.04], [1.923, 5.77, 2.04], [-1.923, 1.923, 2.04], [-1.923, 7.693, 3.4], [-5.77, 3.846, 3.4], [-5.77, 7.693, 3.4], [1.923, 7.693, 3.4], [-1.923, 3.846, 3.4], [0.0, 3.846, 4.76], [0.0, 7.693, 4.76], [-3.846, 3.846, 4.76], [-3.846, 7.693, 4.76], [-3.846, 11.539, 4.76], [-0.028, 5.774, 6.107], [0.04, 9.593, 6.099], [-3.879, 5.795, 6.16], [-3.864, 9.617, 6.127], [0.028, 1.917, 6.13], [-1.889, 9.655, 7.412], [-1.93, 5.776, 7.484], [1.87, 5.788, 7.478], [-1.888, 1.796, 7.476], [-5.792, 5.817, 7.582], [-2.038, 3.76, 8.7], [-1.814, 7.76, 8.807], [-5.738, 3.812, 8.855], [1.824, 3.968, 8.934], [2.009, 7.586, 8.976], [-3.784, 7.998, 10.035], [-0.249, 3.646, 10.14], [0.099, 8.215, 10.207], [-3.824, 3.666, 10.242], [-3.687, 11.045, 10.314], [-3.56, 5.904, 11.011], [0.253, 1.642, 11.199], [-0.914, 4.292, 11.538], [-1.769, 7.355, 11.554], [-2.615, 9.494, 12.022], [-3.971, 2.116, 12.078], [-5.439, 6.069, 12.235], [1.216, 6.049, 12.484], [-0.751, 2.079, 12.62], [-1.88, 3.492, 12.666], [0.258, 7.411, 12.76], [-5.83, 7.395, 13.26], [-3.393, 9.058, 13.378], [3.706, 7.516, 13.47], [-5.222, 4.982, 13.499], [1.382, 5.051, 13.741], [-4.623, 3.407, 13.854], [-2.331, 6.56, 13.852], [-0.605, 1.214, 14.013], [-1.78, 4.475, 14.746], [0.144, 4.928, 14.793], [0.176, 8.313, 14.812], [-3.654, 6.831, 14.945], [-1.623, 7.611, 14.956], [2.245, 5.66, 14.978], [-1.855, 1.327, 15.008], [-3.583, 3.826, 15.055], [-3.642, 10.15, 15.04], [-5.661, 3.031, 15.08], [0.324, 1.951, 15.111], [-5.492, 6.286, 15.111], [0.546, 7.188, 16.569], [-3.3, 9.056, 16.65], [3.68, 7.408, 16.669], [1.125, 5.372, 16.634], [-5.879, 7.432, 16.684], [-2.025, 5.488, 16.667], [-2.652, 7.264, 16.67], [-1.357, 3.326, 16.705], [-5.201, 5.242, 16.726], [-0.16, 9.358, 16.698], [-4.599, 3.436, 16.756], [-0.774, 1.55, 16.761], [-1.72, 4.411, 18.294], [-5.558, 6.343, 18.322], [0.194, 8.245, 18.245], [-3.666, 10.151, 18.286], [0.075, 5.012, 18.285], [-3.748, 6.918, 18.312], [-1.853, 1.152, 18.337], [-5.709, 3.078, 18.341], [-3.525, 3.832, 18.354], [0.331, 1.883, 18.35], [-1.61, 7.65, 18.304], [2.203, 5.737, 18.268], [-1.363, 3.33, 19.956], [-5.212, 5.258, 19.968], [0.55, 7.155, 19.876], [-3.316, 9.076, 19.942], [-0.76, 1.524, 19.987], [-4.617, 3.449, 19.985], [1.148, 5.358, 19.92], [-2.686, 7.279, 19.951], [-2.081, 5.473, 19.968], [1.797, 3.571, 19.945], [-0.168, 9.334, 19.892], [3.647, 7.395, 19.922]]}, "structure_relaxed_in_r2scan": {"lattice_angstrom": [[3.846, 7.693, 0.0], [-7.693, 3.846, 0.0], [0.43, -3.351, 38.031]], "species": ["Ir", "Ir", "Ir", "Ir", "O", "O", "O", "O", "O", "O", "O", "O", "Si", "O", "O", "O", "O", "O", "Ir", "O", "O", "O", "Si", "Si", "Si", "O", "Ir", "O", "O", "O", "Si", "Si", "O", "Si", "O", "O", "Si", "Si", "Si", "Ir", "Ir", "Si", "Si", "Si", "Ir", "Si", "Si", "Si", "Si", "Si", "Si", "Si", "Si", "Si", "Si", "Si", "Si", "Si", "Si", "Si", "Si", "Si", "Si", "Si", "Si", "Si", "Si", "Si", "Si", "Si", "Si", "Si", "Si", "Si", "Si", "Si", "Si", "Si", "Si", "Si", "Si", "Si", "Si", "Si", "Si", "Si", "Si", "Si", "Si", "Si", "Si", "Si", "Si", "Si", "Si", "Si", "Si", "Si", "Si", "Si", "Si", "Si", "Si", "Si", "Si", "Si", "Si", "Si", "Si", "Si", "Si", "Si", "Si", "Si", "Si", "Si", "Si", "Si", "Si", "Si", "Si", "Si", "Si", "O", "Ir", "Si", "Ir", "Si", "O", "O", "Si", "Si", "O", "O", "O", "O", "Si", "Si", "Si", "Si", "Ir", "O", "Ir", "O", "O", "O", "O", "O", "Ir", "O", "O", "Ir", "O", "O", "O", "Ir", "O", "O", "Ir", "O", "O", "O", "Ir", "Ir", "Ir", "Ir", "Ir", "Ir", "O", "O", "O", "O", "O", "O", "O", "O", "O", "O", "O", "O", "Ir", "Ir", "Ir", "Ir", "O", "O", "O", "O"], "cartesian_positions_angstrom": [[-4.006, 3.957, -16.632], [1.664, 5.881, -16.54], [-0.168, 2.092, -16.468], [-2.23, 7.73, -16.502], [-2.271, 4.525, -16.578], [-6.125, 6.498, -16.529], [-0.082, 5.312, -16.558], [-3.976, 7.208, -16.519], [-5.819, 3.34, -16.544], [-0.372, 8.359, -16.495], [-4.188, 10.344, -16.487], [-2.037, 1.421, -16.439], [0.658, 8.734, -15.251], [-0.635, 3.224, -14.94], [-3.678, 2.721, -15.094], [1.297, 7.127, -15.004], [-4.391, 5.024, -14.96], [0.229, 1.056, -14.858], [-3.078, 10.761, -14.924], [-1.821, 6.591, -14.834], [-2.582, 8.826, -14.793], [1.935, 4.822, -14.798], [-4.118, 3.839, -13.913], [-2.442, 7.561, -13.712], [1.728, 6.033, -13.767], [0.228, 8.659, -13.68], [-0.609, 2.267, -13.28], [3.316, 6.69, -13.427], [-5.624, 3.43, -13.206], [-3.822, 7.146, -12.976], [-2.309, 3.646, -12.463], [-0.958, 0.137, -12.206], [-1.611, 7.911, -12.308], [0.013, 8.07, -12.178], [-1.964, 5.161, -11.9], [-5.784, 7.682, -11.536], [-6.045, 3.548, -11.51], [-4.185, 7.292, -11.391], [0.36, 3.329, -11.438], [1.256, 6.246, -11.439], [-2.418, 1.819, -11.042], [-0.758, 5.341, -10.746], [-3.714, 9.462, -10.349], [-4.191, 3.004, -10.256], [0.172, 1.29, -10.501], [-3.971, 5.429, -9.885], [1.947, 5.855, -9.04], [-1.953, 5.723, -8.788], [-1.929, 9.714, -8.775], [-5.964, 5.672, -8.76], [-1.544, 1.896, -8.849], [1.861, 3.895, -7.618], [-1.867, 7.712, -7.523], [1.954, 7.666, -7.535], [-1.861, 3.798, -7.463], [-5.844, 3.839, -7.33], [0.028, 7.695, -6.138], [-3.824, 3.827, -6.118], [-3.87, 7.702, -6.204], [-7.753, 3.837, -6.053], [0.042, 3.864, -6.109], [0.0, 9.616, -4.76], [-3.846, 5.77, -4.76], [-3.846, 9.616, -4.76], [0.0, 1.923, -4.76], [0.0, 5.77, -4.76], [1.923, 5.77, -3.4], [-1.923, 1.923, -3.4], [-1.923, 5.77, -3.4], [-1.923, 9.616, -3.4], [-5.77, 5.77, -3.4], [1.923, 7.693, -2.04], [-1.923, 3.846, -2.04], [-1.923, 7.693, -2.04], [-5.77, 3.846, -2.04], [-5.77, 7.693, -2.04], [-3.846, 7.693, -0.68], [-7.693, 3.846, -0.68], [0.0, 3.846, -0.68], [0.0, 7.693, -0.68], [-3.846, 3.846, -0.68], [-3.846, 9.616, 0.68], [0.0, 1.923, 0.68], [0.0, 5.77, 0.68], [0.0, 9.616, 0.68], [-3.846, 5.77, 0.68], [-1.923, 5.77, 2.04], [-1.923, 9.616, 2.04], [-5.77, 5.77, 2.04], [1.923, 5.77, 2.04], [-1.923, 1.923, 2.04], [-1.923, 7.693, 3.4], [-5.77, 3.846, 3.4], [-5.77, 7.693, 3.4], [1.923, 7.693, 3.4], [-1.923, 3.846, 3.4], [0.0, 3.846, 4.76], [0.0, 7.693, 4.76], [-3.846, 3.846, 4.76], [-3.846, 7.693, 4.76], [-3.846, 11.539, 4.76], [-0.032, 5.774, 6.1], [0.031, 9.594, 6.103], [-3.873, 5.793, 6.153], [-3.851, 9.617, 6.133], [0.035, 1.92, 6.122], [-1.882, 9.644, 7.45], [-1.93, 5.779, 7.483], [1.87, 5.813, 7.462], [-1.881, 1.82, 7.456], [-5.79, 5.816, 7.576], [-2.05, 3.766, 8.694], [-1.828, 7.725, 8.835], [-5.746, 3.826, 8.861], [1.81, 3.992, 8.9], [2.005, 7.62, 8.957], [-3.824, 7.993, 10.042], [-0.24, 3.657, 10.105], [0.122, 8.186, 10.271], [-3.836, 3.657, 10.232], [-3.704, 11.088, 10.326], [-3.553, 5.898, 10.961], [0.272, 1.682, 11.189], [-0.888, 4.318, 11.5], [-1.815, 7.431, 11.506], [-2.653, 9.563, 12.037], [-3.959, 2.136, 12.091], [-5.416, 6.068, 12.219], [1.217, 6.06, 12.48], [-0.751, 2.093, 12.601], [-1.86, 3.533, 12.631], [0.26, 7.438, 12.701], [-5.801, 7.412, 13.252], [-3.388, 9.091, 13.415], [3.745, 7.552, 13.456], [-5.188, 5.023, 13.523], [1.412, 5.077, 13.737], [-4.592, 3.432, 13.859], [-2.312, 6.614, 13.818], [-0.585, 1.244, 14.005], [-1.762, 4.542, 14.687], [0.172, 4.941, 14.79], [0.191, 8.352, 14.758], [-3.64, 6.869, 14.93], [-1.603, 7.674, 14.937], [2.262, 5.723, 14.968], [-1.844, 1.354, 14.991], [-3.541, 3.866, 15.058], [-3.628, 10.213, 15.048], [-5.647, 3.091, 15.092], [0.338, 2.004, 15.098], [-5.476, 6.324, 15.1], [0.549, 7.23, 16.543], [-3.281, 9.112, 16.644], [3.702, 7.464, 16.68], [1.146, 5.419, 16.613], [-5.861, 7.478, 16.658], [-2.005, 5.537, 16.646], [-2.632, 7.32, 16.644], [-1.341, 3.374, 16.689], [-5.182, 5.284, 16.704], [-0.124, 9.411, 16.676], [-4.574, 3.483, 16.742], [-0.762, 1.597, 16.748], [-1.708, 4.454, 18.255], [-5.54, 6.387, 18.277], [0.212, 8.292, 18.2], [-3.637, 10.206, 18.272], [0.093, 5.046, 18.247], [-3.726, 6.968, 18.274], [-1.834, 1.196, 18.311], [-5.672, 3.118, 18.33], [-3.513, 3.869, 18.333], [0.342, 1.929, 18.322], [-1.597, 7.713, 18.268], [2.229, 5.796, 18.244], [-1.365, 3.365, 19.905], [-5.202, 5.296, 19.909], [0.558, 7.197, 19.812], [-3.285, 9.141, 19.914], [-0.742, 1.566, 19.958], [-4.607, 3.489, 19.974], [1.165, 5.403, 19.87], [-2.663, 7.335, 19.909], [-2.067, 5.52, 19.91], [1.811, 3.617, 19.874], [-0.142, 9.384, 19.844], [3.682, 7.441, 19.906]]}}, {"contact_face": "(100)", "contact_strains_percent": [5.1, -0.8], "area_angstrom2": 88.8, "formula": "Ir36O88Si108", "electron_barrier_eV": 0.48, "hole_barrier_eV": 0.64, "interface_energy_J_per_m2": -3.92, "k_mesh": [4, 2, 1], "largest_force_eV_per_angstrom": 0.157, "relaxation_settled": true, "thickest_mixed_layer_angstrom": 2.8, "contact_atoms": 124, "contact_atoms_over_3.6_angstrom_from_the_semiconductors": 70, "structure_from_the_learned_potential": {"lattice_angstrom": [[7.693, 0.0, 0.0], [0.0, 11.539, 0.0], [0.078, 5.161, 39.189]], "species": ["O", "O", "O", "O", "O", "O", "O", "O", "O", "O", "O", "O", "Ir", "Ir", "Ir", "Ir", "Ir", "Ir", "O", "O", "O", "O", "O", "Si", "O", "O", "O", "O", "Si", "Si", "Si", "Si", "O", "Si", "O", "O", "O", "Si", "Si", "Si", "Si", "O", "Si", "Si", "Si", "Si", "Si", "Si", "Si", "Si", "Si", "Si", "Si", "Si", "Si", "Si", "Si", "Si", "Si", "Si", "Si", "Si", "Si", "Si", "Si", "Si", "Si", "Si", "Si", "Si", "Si", "Si", "Si", "Si", "Si", "Si", "Si", "Si", "Si", "Si", "Si", "Si", "Si", "Si", "Si", "Si", "Si", "Si", "Si", "Si", "Si", "Si", "Si", "Si", "Si", "Si", "Si", "Si", "Si", "Si", "Si", "Si", "Si", "Si", "Si", "Si", "Si", "Si", "Si", "Si", "Si", "Si", "Si", "Si", "Si", "Si", "Si", "Si", "Si", "Si", "Si", "Si", "Si", "Si", "Si", "Si", "Si", "Si", "O", "O", "Si", "Si", "Si", "Si", "Si", "Si", "Si", "Si", "Si", "O", "Si", "Si", "O", "Si", "O", "O", "O", "O", "O", "O", "O", "O", "O", "O", "Ir", "Ir", "Ir", "Ir", "Ir", "Ir", "O", "O", "O", "O", "O", "O", "O", "O", "O", "O", "O", "O", "Ir", "Ir", "Ir", "Ir", "Ir", "Ir", "O", "O", "O", "O", "O", "O", "O", "O", "O", "O", "O", "O", "Ir", "Ir", "Ir", "Ir", "Ir", "Ir", "O", "O", "O", "O", "O", "O", "O", "O", "O", "O", "O", "O", "Ir", "Ir", "Ir", "Ir", "Ir", "Ir", "O", "O", "O", "O", "O", "O", "O", "O", "O", "O", "O", "O", "Ir", "Ir", "Ir", "Ir", "Ir", "Ir"], "cartesian_positions_angstrom": [[5.676, 1.846, -15.562], [3.206, 9.737, -15.418], [0.606, 5.664, -15.425], [5.752, 7.661, -15.394], [0.643, 11.547, -15.366], [3.039, 3.582, -15.431], [0.419, 2.804, -15.111], [5.779, 10.499, -14.985], [5.587, 4.686, -15.009], [3.229, 0.96, -15.031], [0.68, 8.829, -14.819], [3.387, 7.156, -14.631], [3.597, 5.25, -14.656], [6.362, 3.02, -14.19], [6.558, 8.855, -14.128], [1.532, 6.816, -14.199], [1.448, 1.341, -14.157], [4.061, 10.881, -14.092], [7.378, 7.161, -13.269], [7.313, 1.39, -13.27], [4.646, 9.134, -13.081], [4.332, 2.74, -13.065], [2.65, 0.328, -12.786], [3.309, 4.076, -12.813], [6.952, 4.068, -12.632], [1.865, 3.196, -12.557], [5.176, 0.365, -12.438], [2.087, 8.066, -12.391], [3.856, 1.37, -12.221], [6.798, 0.515, -12.0], [3.662, 8.489, -11.938], [0.635, 7.223, -11.918], [7.35, 10.538, -11.774], [0.448, 3.63, -11.648], [4.289, 7.126, -11.295], [3.722, 4.57, -11.309], [7.518, 8.211, -10.902], [4.113, 5.821, -10.323], [7.485, 9.706, -10.304], [0.484, 5.528, -10.333], [7.513, 1.878, -10.222], [3.735, 11.442, -10.147], [3.666, 9.818, -10.002], [3.696, 1.548, -9.974], [6.082, 5.711, -9.039], [2.212, 5.805, -8.842], [1.698, 9.657, -8.81], [1.736, 1.892, -8.796], [5.673, 9.622, -8.808], [5.685, 1.984, -8.777], [5.851, 7.626, -7.577], [1.963, 3.867, -7.5], [5.816, 3.92, -7.498], [1.916, 7.706, -7.491], [5.727, 0.014, -7.454], [1.836, 11.538, -7.419], [3.802, 0.002, -6.11], [3.879, 3.851, -6.129], [3.891, 7.691, -6.173], [-0.062, 0.002, -6.081], [0.036, 3.862, -6.127], [0.01, 7.675, -6.122], [3.846, 1.923, -4.76], [3.846, 5.77, -4.76], [3.846, 9.616, -4.76], [0.0, 1.923, -4.76], [0.0, 5.77, -4.76], [0.0, 9.616, -4.76], [5.77, 9.616, -3.4], [5.77, 1.923, -3.4], [5.77, 5.77, -3.4], [1.923, 9.616, -3.4], [1.923, 1.923, -3.4], [1.923, 5.77, -3.4], [5.77, 11.539, -2.04], [5.77, 3.846, -2.04], [5.77, 7.693, -2.04], [1.923, 11.539, -2.04], [1.923, 3.846, -2.04], [1.923, 7.693, -2.04], [0.0, 7.693, -0.68], [0.0, 0.0, -0.68], [0.0, 3.846, -0.68], [3.846, 7.693, -0.68], [3.846, 0.0, -0.68], [3.846, 3.846, -0.68], [0.0, 9.616, 0.68], [0.0, 1.923, 0.68], [0.0, 5.77, 0.68], [3.846, 9.616, 0.68], [3.846, 1.923, 0.68], [3.846, 5.77, 0.68], [1.923, 5.77, 2.04], [1.923, 9.616, 2.04], [1.923, 1.923, 2.04], [5.77, 5.77, 2.04], [5.77, 9.616, 2.04], [5.77, 1.923, 2.04], [1.923, 7.693, 3.4], [1.923, 11.539, 3.4], [1.923, 3.846, 3.4], [5.77, 7.693, 3.4], [5.77, 11.539, 3.4], [5.77, 3.846, 3.4], [3.846, 3.846, 4.76], [3.846, 7.693, 4.76], [3.846, 0.0, 4.76], [0.0, 3.846, 4.76], [0.0, 7.693, 4.76], [0.0, 0.0, 4.76], [3.737, 5.76, 6.153], [3.921, 9.617, 6.1], [3.837, 1.919, 6.054], [7.66, 5.792, 6.165], [7.716, 9.598, 6.17], [7.7, 1.93, 6.109], [5.728, 1.866, 7.394], [1.965, 1.947, 7.428], [5.675, 5.831, 7.457], [2.036, 9.596, 7.451], [5.774, 9.584, 7.566], [1.84, 5.737, 7.638], [5.57, 3.833, 8.65], [2.038, 0.013, 8.726], [2.272, 7.748, 8.882], [5.813, 11.561, 8.868], [1.892, 3.725, 8.984], [5.69, 7.656, 9.005], [6.838, 3.74, 9.663], [6.999, 7.619, 9.959], [0.147, 0.307, 10.028], [3.829, 3.99, 10.139], [3.873, 0.246, 10.202], [0.209, 2.709, 10.391], [0.78, 7.989, 10.559], [3.98, 7.66, 10.602], [3.742, 2.218, 11.56], [0.668, 10.144, 11.626], [3.765, 5.6, 11.806], [4.226, 8.854, 11.803], [3.8, 10.424, 12.054], [1.195, 6.612, 12.37], [2.183, 5.234, 12.395], [6.863, 2.396, 12.442], [2.168, 10.415, 12.475], [5.158, 2.462, 12.493], [7.361, 6.404, 12.728], [2.56, 2.122, 12.744], [7.3, 0.906, 12.815], [7.45, 9.727, 12.958], [4.719, 5.634, 13.138], [4.666, 11.194, 13.206], [2.132, 7.58, 13.33], [7.33, 3.691, 13.306], [1.551, 3.541, 14.062], [4.077, 1.498, 14.131], [6.584, 11.161, 14.153], [6.558, 5.358, 14.166], [1.448, 9.275, 14.188], [3.981, 7.302, 14.206], [3.354, 3.248, 14.872], [5.814, 7.064, 14.956], [0.666, 10.966, 14.98], [3.253, 8.999, 15.003], [0.649, 5.1, 15.015], [5.764, 1.173, 15.114], [0.734, 2.269, 15.355], [3.209, 6.032, 15.427], [5.8, 9.885, 15.43], [3.218, 0.334, 15.435], [0.664, 8.045, 15.489], [5.787, 4.156, 15.488], [6.579, 8.273, 16.318], [6.609, 2.51, 16.308], [4.033, 10.21, 16.325], [1.456, 6.355, 16.323], [4.031, 4.402, 16.312], [1.476, 0.622, 16.296], [4.804, 8.539, 17.178], [4.83, 2.747, 17.182], [2.246, 10.486, 17.179], [7.368, 6.61, 17.18], [2.239, 4.669, 17.161], [7.405, 0.873, 17.183], [7.377, 9.512, 17.635], [7.393, 3.731, 17.62], [4.828, 11.426, 17.648], [2.248, 7.584, 17.635], [4.798, 5.643, 17.635], [2.271, 1.81, 17.631], [6.608, 11.179, 18.504], [6.586, 5.379, 18.484], [4.041, 1.541, 18.508], [1.464, 9.256, 18.498], [4.019, 7.316, 18.494], [1.464, 3.458, 18.492], [5.797, 7.042, 19.343], [5.823, 1.286, 19.373], [3.241, 8.995, 19.353], [0.666, 5.112, 19.334], [3.24, 3.2, 19.34], [0.69, 10.923, 19.383], [5.799, 9.955, 19.815], [5.817, 4.144, 19.8], [3.252, 0.347, 19.856], [0.665, 8.02, 19.803], [3.233, 6.081, 19.799], [0.702, 2.248, 19.851], [6.573, 8.278, 20.656], [6.617, 2.502, 20.698], [4.024, 10.215, 20.691], [1.446, 6.333, 20.642], [4.034, 4.411, 20.646], [1.48, 0.599, 20.736], [4.786, 8.527, 21.497], [4.822, 2.763, 21.497], [2.262, 10.464, 21.582], [7.371, 6.602, 21.511], [2.253, 4.688, 21.512], [7.392, 0.852, 21.606], [7.333, 9.522, 21.973], [7.412, 3.727, 22.03], [4.767, 11.424, 22.109], [2.217, 7.538, 21.945], [4.854, 5.608, 21.936], [2.265, 1.851, 22.08], [6.581, 11.147, 22.926], [6.612, 5.384, 22.856], [4.075, 1.68, 22.928], [1.396, 9.189, 22.826], [4.013, 7.257, 22.766], [1.491, 3.541, 22.932]]}, "structure_relaxed_in_r2scan": {"lattice_angstrom": [[7.693, 0.0, 0.0], [0.0, 11.539, 0.0], [0.066, 5.208, 39.179]], "species": ["O", "O", "O", "O", "O", "O", "O", "O", "O", "O", "O", "O", "Ir", "Ir", "Ir", "Ir", "Ir", "Ir", "O", "O", "O", "O", "O", "Si", "O", "O", "O", "O", "Si", "Si", "Si", "Si", "O", "Si", "O", "O", "O", "Si", "Si", "Si", "Si", "O", "Si", "Si", "Si", "Si", "Si", "Si", "Si", "Si", "Si", "Si", "Si", "Si", "Si", "Si", "Si", "Si", "Si", "Si", "Si", "Si", "Si", "Si", "Si", "Si", "Si", "Si", "Si", "Si", "Si", "Si", "Si", "Si", "Si", "Si", "Si", "Si", "Si", "Si", "Si", "Si", "Si", "Si", "Si", "Si", "Si", "Si", "Si", "Si", "Si", "Si", "Si", "Si", "Si", "Si", "Si", "Si", "Si", "Si", "Si", "Si", "Si", "Si", "Si", "Si", "Si", "Si", "Si", "Si", "Si", "Si", "Si", "Si", "Si", "Si", "Si", "Si", "Si", "Si", "Si", "Si", "Si", "Si", "Si", "Si", "Si", "Si", "O", "O", "Si", "Si", "Si", "Si", "Si", "Si", "Si", "Si", "Si", "O", "Si", "Si", "O", "Si", "O", "O", "O", "O", "O", "O", "O", "O", "O", "O", "Ir", "Ir", "Ir", "Ir", "Ir", "Ir", "O", "O", "O", "O", "O", "O", "O", "O", "O", "O", "O", "O", "Ir", "Ir", "Ir", "Ir", "Ir", "Ir", "O", "O", "O", "O", "O", "O", "O", "O", "O", "O", "O", "O", "Ir", "Ir", "Ir", "Ir", "Ir", "Ir", "O", "O", "O", "O", "O", "O", "O", "O", "O", "O", "O", "O", "Ir", "Ir", "Ir", "Ir", "Ir", "Ir", "O", "O", "O", "O", "O", "O", "O", "O", "O", "O", "O", "O", "Ir", "Ir", "Ir", "Ir", "Ir", "Ir"], "cartesian_positions_angstrom": [[5.687, 1.791, -15.581], [3.202, 9.671, -15.428], [0.625, 5.583, -15.452], [5.75, 7.594, -15.398], [0.648, 11.513, -15.435], [3.067, 3.528, -15.48], [0.451, 2.761, -15.107], [5.784, 10.45, -14.999], [5.635, 4.642, -15.03], [3.234, 0.906, -15.056], [0.693, 8.871, -14.787], [3.417, 7.11, -14.589], [3.674, 5.189, -14.65], [6.381, 2.982, -14.222], [6.583, 8.802, -14.172], [1.578, 6.696, -14.191], [1.443, 1.273, -14.186], [4.07, 10.824, -14.113], [7.408, 7.124, -13.279], [7.302, 1.327, -13.316], [4.64, 9.076, -13.108], [4.319, 2.694, -13.049], [2.658, 0.301, -12.782], [3.323, 4.051, -12.783], [6.98, 4.071, -12.685], [1.866, 3.216, -12.502], [5.184, 0.335, -12.414], [2.091, 7.984, -12.365], [3.856, 1.329, -12.214], [6.799, 0.528, -11.991], [3.666, 8.459, -11.943], [0.61, 7.228, -11.903], [7.423, 10.59, -11.72], [0.441, 3.654, -11.659], [4.311, 7.1, -11.307], [3.759, 4.546, -11.284], [7.49, 8.234, -10.924], [4.122, 5.814, -10.316], [7.501, 9.712, -10.29], [0.468, 5.538, -10.328], [7.483, 1.912, -10.226], [3.761, 11.423, -10.141], [3.673, 9.803, -10.006], [3.683, 1.524, -9.964], [6.082, 5.715, -9.031], [2.206, 5.81, -8.847], [1.708, 9.649, -8.809], [1.714, 1.89, -8.808], [5.682, 9.628, -8.813], [5.666, 2.007, -8.776], [5.853, 7.634, -7.577], [1.954, 3.868, -7.51], [5.801, 3.929, -7.486], [1.913, 7.704, -7.486], [5.721, 0.023, -7.464], [1.838, 11.537, -7.422], [3.802, 0.004, -6.11], [3.864, 3.85, -6.126], [3.892, 7.694, -6.174], [-0.065, 0.002, -6.086], [0.03, 3.862, -6.129], [0.008, 7.675, -6.119], [3.846, 1.923, -4.76], [3.846, 5.77, -4.76], [3.846, 9.616, -4.76], [0.0, 1.923, -4.76], [0.0, 5.77, -4.76], [0.0, 9.616, -4.76], [5.77, 9.616, -3.4], [5.77, 1.923, -3.4], [5.77, 5.77, -3.4], [1.923, 9.616, -3.4], [1.923, 1.923, -3.4], [1.923, 5.77, -3.4], [5.77, 11.539, -2.04], [5.77, 3.846, -2.04], [5.77, 7.693, -2.04], [1.923, 11.539, -2.04], [1.923, 3.846, -2.04], [1.923, 7.693, -2.04], [0.0, 7.693, -0.68], [0.0, 0.0, -0.68], [0.0, 3.846, -0.68], [3.846, 7.693, -0.68], [3.846, 0.0, -0.68], [3.846, 3.846, -0.68], [0.0, 9.616, 0.68], [0.0, 1.923, 0.68], [0.0, 5.77, 0.68], [3.846, 9.616, 0.68], [3.846, 1.923, 0.68], [3.846, 5.77, 0.68], [1.923, 5.77, 2.04], [1.923, 9.616, 2.04], [1.923, 1.923, 2.04], [5.77, 5.77, 2.04], [5.77, 9.616, 2.04], [5.77, 1.923, 2.04], [1.923, 7.693, 3.4], [1.923, 11.539, 3.4], [1.923, 3.846, 3.4], [5.77, 7.693, 3.4], [5.77, 11.539, 3.4], [5.77, 3.846, 3.4], [3.846, 3.846, 4.76], [3.846, 7.693, 4.76], [3.846, 0.0, 4.76], [0.0, 3.846, 4.76], [0.0, 7.693, 4.76], [0.0, 0.0, 4.76], [3.736, 5.759, 6.156], [3.923, 9.619, 6.094], [3.849, 1.922, 6.06], [7.664, 5.795, 6.165], [7.72, 9.603, 6.167], [7.711, 1.93, 6.115], [5.742, 1.89, 7.408], [1.978, 1.947, 7.441], [5.681, 5.842, 7.459], [2.041, 9.588, 7.447], [5.778, 9.599, 7.558], [1.84, 5.744, 7.655], [5.598, 3.855, 8.662], [2.038, 0.002, 8.723], [2.259, 7.759, 8.896], [5.826, 11.573, 8.864], [1.899, 3.729, 8.992], [5.694, 7.683, 8.984], [6.857, 3.81, 9.695], [6.976, 7.663, 9.975], [0.157, 0.322, 10.047], [3.85, 4.0, 10.136], [3.877, 0.242, 10.188], [0.199, 2.729, 10.391], [0.754, 8.033, 10.556], [4.009, 7.674, 10.58], [3.748, 2.204, 11.531], [0.657, 10.163, 11.647], [3.799, 5.638, 11.793], [4.223, 8.887, 11.745], [3.787, 10.44, 12.054], [1.197, 6.651, 12.364], [2.211, 5.314, 12.292], [6.85, 2.383, 12.455], [2.154, 10.416, 12.492], [5.146, 2.43, 12.488], [7.381, 6.363, 12.728], [2.579, 2.075, 12.71], [7.305, 0.912, 12.862], [7.441, 9.723, 12.978], [4.718, 5.61, 13.156], [4.66, 11.164, 13.236], [2.133, 7.571, 13.366], [7.301, 3.642, 13.376], [1.531, 3.484, 14.102], [4.074, 1.469, 14.134], [6.572, 11.146, 14.177], [6.561, 5.335, 14.183], [1.444, 9.267, 14.192], [3.985, 7.285, 14.213], [3.36, 3.229, 14.863], [5.817, 7.053, 14.946], [0.675, 10.96, 14.974], [3.264, 8.992, 14.979], [0.66, 5.087, 15.003], [5.742, 1.149, 15.133], [0.702, 2.225, 15.393], [3.196, 5.982, 15.402], [5.799, 9.871, 15.452], [3.21, 0.307, 15.437], [0.667, 8.022, 15.487], [5.786, 4.132, 15.509], [6.579, 8.256, 16.32], [6.588, 2.485, 16.324], [4.031, 10.191, 16.332], [1.453, 6.33, 16.326], [4.026, 4.377, 16.32], [1.468, 0.591, 16.31], [4.796, 8.521, 17.167], [4.807, 2.726, 17.187], [2.245, 10.47, 17.176], [7.363, 6.599, 17.165], [2.233, 4.65, 17.154], [7.396, 0.853, 17.186], [7.369, 9.491, 17.64], [7.374, 3.707, 17.622], [4.818, 11.407, 17.662], [2.238, 7.569, 17.627], [4.784, 5.626, 17.633], [2.254, 1.782, 17.637], [6.601, 11.157, 18.502], [6.578, 5.361, 18.47], [4.026, 1.516, 18.51], [1.46, 9.232, 18.488], [4.012, 7.297, 18.478], [1.452, 3.43, 18.482], [5.795, 7.024, 19.318], [5.813, 1.264, 19.368], [3.243, 8.969, 19.333], [0.66, 5.084, 19.311], [3.228, 3.174, 19.328], [0.689, 10.895, 19.37], [5.8, 9.942, 19.815], [5.811, 4.123, 19.792], [3.244, 0.322, 19.862], [0.661, 7.988, 19.784], [3.228, 6.057, 19.781], [0.691, 2.218, 19.847], [6.571, 8.264, 20.635], [6.606, 2.489, 20.688], [4.018, 10.197, 20.678], [1.439, 6.313, 20.614], [4.024, 4.397, 20.626], [1.469, 0.581, 20.727], [4.784, 8.512, 21.469], [4.808, 2.753, 21.48], [2.25, 10.436, 21.557], [7.356, 6.586, 21.474], [2.242, 4.673, 21.48], [7.378, 0.845, 21.598], [7.334, 9.515, 21.955], [7.395, 3.72, 22.014], [4.739, 11.398, 22.123], [2.208, 7.526, 21.914], [4.828, 5.599, 21.919], [2.233, 1.838, 22.092], [6.574, 11.129, 22.901], [6.592, 5.376, 22.818], [4.054, 1.658, 22.91], [1.394, 9.163, 22.792], [4.005, 7.251, 22.734], [1.474, 3.532, 22.903]]}}], "notes_on_the_results": {"notes": ["at hole barriers under 0.25 eV the Fermi level is inside r²SCAN's own valence band, whose holes may hold the barrier up", "in all of its cells the two crystals have mixed, so the interface isn't abrupt: the barrier there is that of the mixed layer found, and not of the contact's own crystal and face, and the interface energy includes the heat of that reaction, as far as this thin cell and short search let it go", "the search could add or remove atoms at the chemical potentials given, as if from a reservoir, and the interface energy includes what that gained; had the two crystals been their only source, with pure elements left over, the same cells would give −3.48 J/m², or less if those elements reacted in turn"]}, "run_times": ["structure search with the learned potential PET-MAD, 6 runs (188 to 232 atoms): 737 to 1,134 s each on 16 vCPUs (AMD EPYC, Intel Xeon).", "r²SCAN relaxation in our DFT code, 3 runs (188 to 232 atoms): 325 to 517 s each on 16 vCPUs (AMD EPYC).", "r²SCAN single point in our DFT code (207 atoms): 742 s on 16 vCPUs (AMD EPYC).", "r²SCAN single point in our DFT code, 2 runs (188 to 232 atoms): 173 to 305 s each on 16 vCPUs (AMD EPYC, Intel Xeon)."]}